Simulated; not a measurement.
{"formula": "NaAl5Ti2O12", "space_group": "Pbam", "property": "Bader charges", "method": {"name": "r²SCAN, with Bader's analysis of the density", "program": "our DFT code", "known_error": "In our tests on over 100 crystals, our DFT code's and VASP's mean charges of an element differed by 0.01 e in the median, and by about 0.3 e at most, in perchlorates, where our DFT code's match a calculation with all the electrons."}, "notes": ["Sites are numbered by element in the order of the structure's list, and are given only where an element's atoms differ by 0.05 e or more.", "A Bader charge is not an oxidation state: in a salt it's usually smaller, and in an alloy it also counts how the atoms share the space.", "Our own script averages the atoms' charges, and gives any maximum of the density on a bond between two like atoms of a non-metal or metalloid to those atoms.", "The remaining notes are on the crystal's structure and ground state.", "In a wide-gap oxide of Ti, V, Nb, Ta, Mo or W, the gap in r²SCAN is typically 0 to 15% below the measured edge of absorption, by our tests."], "values": {"mean_charges_e": {"Na": 0.89, "Al": 2.58, "Ti": 2.33, "O": -1.54}, "charges_of_unlike_sites_e": {"O1": -1.41, "O2": -1.66, "O3": -1.71, "O4": -1.34, "O5": -1.71, "O6": -1.4}, "mean_basin_volumes_Å3": {"Na": 9.1, "Al": 3.3, "Ti": 6.8, "O": 13.6}}, "structure": {"cell": {"a": 9.074, "b": 15.354, "c": 2.915}, "sites": [["Na", "2a", 0, 0, 0], ["Al", "2d", 0, 0.5, 0.5], ["Al", "4g", 0.1877, 0.3533, 0], ["Al", "4h", 0.0137, 0.8014, 0.5], ["Ti", "4g", 0.2328, 0.6428, 0], ["O", "4g", 0.1077, 0.5506, 0], ["O", "4g", 0.1051, 0.2472, 0], ["O", "4g", 0.1175, 0.8521, 0], ["O", "4h", 0.141, 0.7049, 0.5], ["O", "4h", 0.1317, 0.4058, 0.5], ["O", "4h", 0.131, 0.1053, 0.5]], "relaxed_in": "r²SCAN", "starting_structure": "a measured one from the Crystallography Open Database"}, "ground_state": {"method": "r²SCAN", "program": "our DFT code", "energy_above_hull_meV_per_atom": 0, "magnetic_order": "none"}, "run_times": {"this_property": ["Our DFT code, r²SCAN single point with Bader charges (40 atoms, 108 k-points): 20 s on 16 vCPUs (AMD EPYC)."]}}